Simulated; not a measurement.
{"formula": "Sc3AlO", "space_group": "Pm-3m", "property": "orbital make-up of the electronic states", "method": {"name": "r²SCAN, with Löwdin's projections of the states", "program": "our DFT code", "known_error": "In our tests on 61 crystals, our DFT code and VASP agreed within 0.05 eV on a centre and 1 point on a share nine times in ten, but another choice of orbitals often changes a share by 10 to 60% of itself, and typically moves a centre by 0.1 eV, or by 0.3 for an early metal's d and 0.7 for a metal's p."}, "notes": ["Our DFT code projects the states on free atoms' orbitals, made orthogonal by Löwdin's method, and our own script averages over energy, so counts and shares are approximate.", "A shell's centre is the mean energy of the middle 80% of its filled states, over all its element's atoms, and its marks are the means around their 10% and 90% points. Its count includes its share of the bonds, so a formally empty shell has one too.", "What a shell has below the lowest energy that is counted, as in the 2s bands of N, O and F, is left out, so its count can be short.", "Energies are from the Fermi level, and states are counted down to −12 eV. A shell may have gaps between its marks, so its centre is a mean and needn't be a level. Weight in a distant band can pull a mark far out, and the centre too.", "Densities of states are of both spins, and are converged to about 5%, except beside narrow peaks and in dips. Those at the Fermi level are averaged over about 0.1 eV, so beside a steep edge they take in its tail.", "The rest of the states lies in shells that aren't named, such as most elements' outer s, or in no orbital, as between the atoms. Most metals' empty p shells aren't projected on, so their neighbours' counts and shares take in part of that weight.", "The d shell of Sc is wide enough to take in part of the neighbours' states, so its weight in the filled states and at the Fermi level can be too high."], "values": {"filled_shells": {"Sc 3d": {"electrons_per_atom": 1.9, "centre_eV": -2.11, "lower_mark_eV": -6.8, "upper_mark_eV": -0.2}, "Al 3p": {"electrons_per_atom": 2.7, "centre_eV": -2.29, "lower_mark_eV": -3.7, "upper_mark_eV": -1.5}, "O 2p": {"electrons_per_atom": 4.9, "centre_eV": -7.18, "lower_mark_eV": -7.9, "upper_mark_eV": -6.4}}, "states_at_the_fermi_level_per_eV_per_atom": 0.64, "mean_states_per_eV_per_atom_in_ranges_from_the_fermi_level": {"−1.5 to 0 eV": 0.38, "−0.3 to 0 eV": 0.57, "0 to 0.3 eV": 0.82, "0 to 1.5 eV": 1.03}, "shares_at_the_fermi_level_percent": {"Sc 3d": 89, "O 2p": 2, "Al 3p": 1, "the rest": 8}, "states_at_the_fermi_level_per_eV_per_atom_of_its_element": {"Sc 3d": 0.95, "Al 3p": 0.037, "O 2p": 0.056}}, "structure": {"cell": {"a": 4.371}, "sites": [["Sc", "3c", 0, 0.5, 0.5], ["Al", "1a", 0, 0, 0], ["O", "1b", 0.5, 0.5, 0.5]], "relaxed_in": "r²SCAN", "starting_structure": "a calculated one, made by putting other elements into a structure from the Materials Project or the Crystallography Open Database and relaxing it with the learned potential PET-OMat"}, "ground_state": {"method": "r²SCAN", "program": "our DFT code", "energy_above_hull_meV_per_atom": 0, "magnetic_order": "none"}, "notes_on_the_results": {"notes": ["Within 1.5 eV of the Fermi level the density of states, per eV and atom and averaged over about 0.1 eV, is highest (2.03) at +1.10 eV. It stays above half of that from +0.63 to +1.28 eV. Within 1.5 eV of the Fermi level it is lowest (0.094) at −1.10 eV."]}, "run_times": {"this_property": ["Our DFT code, r²SCAN single point with density of states (5 atoms, 8×8×8 k-mesh, 15×15×15 k-mesh for the density of states): 8 s on 4 vCPUs (AMD EPYC)."]}}